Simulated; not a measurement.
{"formula": "Zr2Nb4Au3C3", "space_group": "C2/c", "property": "relaxed structure and formation energy", "method": {"name": "r²SCAN", "program": "our DFT code", "known_error": "On alloys and other crystals with few anions or none in our tests, it missed measured formation enthalpies by 0.05 eV per atom and volumes by 1.5% on average. Its competing phases and elements may have used any of our builds. Put on one zero, their energies agreed within 0.13 meV per atom in nine of ten, but about one magnetic run in fifty ended in another state."}, "notes": ["A learned potential took the relaxation's first steps, and DFT finished it. No distortion of lower symmetry was looked for, except any that an order of spins or orbitals brings, so the crystal may be unstable against one.", "The values with spin–orbit coupling rest on a further run, with no atom moved. All the others leave it out. In our tests on six compounds, our DFT code and VASP differed by 0.01 eV per atom on average in the coupling's effect on the formation energy.", "The hull is built from a list of measured and predicted phases of these elements, in the same method. Most of those were relaxed by a learned potential and then loosely by DFT, which in a few left the potential's cell as it was.", "In our tests the cohesive energies of 22 transition metals missed by 0.4 eV per atom on average, and a compound carries its elements' errors in proportion.", "The states at the Fermi level are averaged over about 0.1 eV.", "A label such as Nb1 counts that element's sites, in the structure's order.", "The formation energy is relative to ω-Zr (lower in r²SCAN than its usual form), bcc Nb, fcc Au and graphite.", "Our list of phases has no other structure of this formula, so none was compared."], "structure": {"cell": {"a": 9.696, "b": 5.59, "c": 14.167, "beta": 103.36}, "sites": [["Zr", "8f", 0.0449, 0.0805, 0.8951], ["Nb", "8f", 0.1101, 0.41, 0.0808], ["Nb", "8f", 0.2261, 0.4199, 0.4192], ["Au", "4e", 0, 0.5148, 0.25], ["Au", "8f", 0.2008, 0.1168, 0.2516], ["C", "4c", 0.25, 0.25, 0], ["C", "8f", 0.0833, 0.2491, 0.4999]], "relaxed_in": "r²SCAN", "before_relaxation": {"source": "a calculated one from the Open Quantum Materials Database", "space_group": "C2/c", "cell": {"a": 9.727, "b": 5.605, "c": 14.322, "beta": 103.23}, "sites": [["Zr", "8f", 0.0458, 0.0811, 0.8966], ["Nb", "8f", 0.1102, 0.4098, 0.0808], ["Nb", "8f", 0.2261, 0.4196, 0.4191], ["Au", "4e", 0, 0.5173, 0.25], ["Au", "8f", 0.1993, 0.1145, 0.2514], ["C", "4c", 0.25, 0.25, 0], ["C", "8f", 0.0833, 0.2494, 0.5]]}}, "values": {"formation_energy_eV_per_atom": -0.61, "energy_above_hull_meV_per_atom": 62, "cohesive_energy_eV_per_atom": 6.46, "band_gap_eV": 0.0, "states_at_fermi_level_per_eV_per_atom": 0.57, "unenhanced_sommerfeld_coefficient_mJ_per_K2_per_mol_of_atoms": 1.34, "density_g_per_cm3": 10.5, "volume_Å3_per_atom": 15.56, "magnetic_order": "none", "formation_energy_with_spin_orbit_eV_per_atom": -0.627, "band_gap_with_spin_orbit_eV": 0.0, "states_at_fermi_level_with_spin_orbit_per_eV_per_atom": 0.55, "dimensions_of_bonding": 3, "is_polar": false, "nearest_neighbours_Å": {"Nb–C": 2.15, "Zr–C": 2.34, "Nb–Au": 2.88}, "neighbours": {"Zr": "3 C (1 at 2.34, 1 at 2.35 and 1 at 2.39 Å), 3 Au (1 at 2.99, 1 at 3.01 and 1 at 3.02 Å), 8 Nb at 3.15 to 3.28 Å and 1 Zr at 3.41 Å", "Nb1 and Nb2": "3 C at 2.15 to 2.21 Å, 3 Au at 2.88 to 2.90 Å, 5 Nb at 2.92 to 3.26 Å and 4 Zr at 3.15 to 3.28 Å", "Au1 and Au2": "4 Nb at 2.88 to 2.90 Å, 4 Au at 2.95 to 2.96 Å and 2 Zr at 2.99 to 3.02 Å", "C1 and C2": "4 Nb at 2.15 to 2.21 Å and 2 Zr at 2.34 to 2.39 Å [CNb₄Zr₂ octahedron, angles 83 to 97°]"}, "lowest_mixture_of_other_formulas": [{"formula": "ZrAu2", "space_group": "I4/mmm", "share_of_atoms": 0.375, "formation_energy_eV_per_atom": -0.637, "structure_is_from": "the Materials Project"}, {"formula": "Nb2C", "space_group": "Pnma", "share_of_atoms": 0.312, "formation_energy_eV_per_atom": -0.591, "structure_is_from": "the Materials Project"}, {"formula": "Zr3Nb6C8", "space_group": "P-31m", "share_of_atoms": 0.236, "formation_energy_eV_per_atom": -0.828, "structure_is_from": "our own calculations"}, {"formula": "Nb6C5", "space_group": "C2/m", "share_of_atoms": 0.076, "formation_energy_eV_per_atom": -0.699, "structure_is_from": "the Materials Project"}], "energy_above_that_mixture_meV_per_atom": 62}, "notes_on_the_results": {"notes": ["Through its 3 C, Zr shares edges with 1 Zr and 2 Nb, and corners with 1 Zr (Zr–C–Zr 180°) and 8 Nb. Through its 3 C, each Nb shares edges with 1 Zr and 2 Nb, and corners with 4 Zr and 5 Nb (Nb–C–Nb 94 to 180°). That count leaves out Au.", "No lower state came from starting with parallel or opposed spins."]}, "run_times": {"relaxation_and_ground_state": ["The learned potential PET-MAD, first guess at the structure, which DFT may not use (24 atoms): 10 s on 4 vCPUs (Intel Xeon).", "Our DFT code, r²SCAN single point, 13 runs: from 6 s (24 atoms, 98 k-points, light settings) to 76 s (48 atoms, 60 k-points, spin-polarised, light settings) on 16 vCPUs, summing to 5.7 min.", "Our DFT code, r²SCAN relaxation (24 atoms, 120 k-points, 6 steps): 21 s on 16 vCPUs (AMD EPYC).", "Our DFT code, r²SCAN single point with band energies (24 atoms, 144 k-points, bands at 164 k-points): 67 s on 16 vCPUs (Intel Xeon).", "Our DFT code, r²SCAN single point with density of states (24 atoms, 54 k-points, 432-point k-mesh for the density of states): 37 s on 16 vCPUs (Intel Xeon).", "Our DFT code, r²SCAN+SOC single point with density of states (24 atoms, 54 k-points, 432-point k-mesh for the density of states): 97 s on 16 vCPUs (Intel Xeon).", "Together these used 2.5 vCPU-hours."]}}